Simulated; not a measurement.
{"formula": "ScNbO4", "space_group": "C2/m", "property": "effective masses", "method": {"name": "r²SCAN without spin–orbit coupling or phonons, as the bare bands' conductivity masses, averaged over each edge's carriers at 300 K", "program": "The DFT code and BoltzTraP2 26.3.1", "known_error": "We have no test on bands as narrow as its holes', whose masses depend strongly on the functional, and whose real carriers often hop as small polarons, while in our tests the electrons' masses of 12 semiconductors were 8% off HSE06's."}, "notes": ["A carrier's mass is the harmonic mean over directions.", "The distance to the next band is the least at one k-point, among the states within 0.1 eV of the edge.", "Values are capped at 50 mₑ. A heavier mass is only rough, and the interpolation's noise can make it far too light.", "Coordinates of k are in the reciprocal axes of the conventional cell.", "The remaining notes are on the crystal's structure and ground state.", "In a wide-gap oxide of Ti, V, Nb, Ta, Mo or W, the gap in r²SCAN is typically 0 to 15% below the measured edge of absorption, by our tests."], "structure": {"cell": {"a": 12.87, "b": 3.901, "c": 6.855, "beta": 107.11}, "sites": [["Sc", "4i", 0.1982, 0, 0.3022], ["Nb", "4i", 0.1015, 0, 0.7195], ["O", "4i", 0.0517, 0, 0.3658], ["O", "4i", 0.1358, 0, 0.9945], ["O", "4i", 0.25, 0, 0.6445], ["O", "4i", 0.3698, 0, 0.3013]], "relaxed_in": "r²SCAN", "starting_structure": "a calculated one from the Open Quantum Materials Database"}, "values": {"electron_mass_mₑ": 1.1, "electron_masses_by_direction_mₑ": {"along b": 0.66, "at 29° from the normal to the ab plane": 1.2, "at 29° from a": 2.3}, "electron_density_of_states_mass_mₑ": 1.2, "effective_density_of_conduction_states_at_300_K_per_cm3": 3.3e+19, "conduction_bottom_at": "zone-boundary point k = (0, 0, 0.5)", "distance_to_the_next_conduction_band_eV": 0.58, "hole_mass_mₑ": 9.1, "hole_masses_by_direction_mₑ": {"along b": 4.2, "at 16° from the normal to the ab plane": 14, "at 16° from a": "over 50"}, "hole_density_of_states_mass_mₑ": 18, "effective_density_of_valence_states_at_300_K_per_cm3": 1.8e+21, "valence_top_at": "near k = (0.07, 0.45, 0.22)", "distance_to_the_next_valence_band_eV": 0.0}, "ground_state": {"method": "r²SCAN", "program": "dft", "energy_above_hull_meV_per_atom": 21, "magnetic_order": "none"}, "notes_on_the_results": {"notes": ["Holes, whose edge lies at a point near k = (0.07, 0.45, 0.22): 4.17 mₑ along b, 14.0 at 16° from the normal to the ab plane and 57 at 16° from a, with a harmonic mean of 9.12. Their density-of-states mass, with all bands and valleys, is 17.5 mₑ. At the edge's own wavevector, the next band lies 0.11 eV lower. Among the states within 0.1 eV of the edge, that vertical distance falls to zero.", "The remaining notes are on the crystal's structure and ground state.", "The crystal lies 21 meV per atom above another structure of this formula, one from the Materials Project in space group P2/c."]}, "run_times": {"this_property": ["r²SCAN single point with band energies, 5 runs (12 atoms, 72 k-points): from 7 s (bands at 112 k-points) to 10 s (bands at 320 k-points) on 16 vCPUs (AMD EPYC), summing to 42 s.", "r²SCAN single point with band energies (12 atoms, 72 k-points, bands at 1 k-point): 8 s on 4 vCPUs (AMD EPYC).", "BoltzTraP2, band interpolation and Boltzmann transport (12 atoms, 5 bands, 512 irreducible k-points): 10 s on 4 vCPUs (Intel Xeon).", "Together these used 12 vCPU-minutes."]}}